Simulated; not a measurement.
{"title": "The resistivity that dilute Si adds to CuAl", "method": "Plane-wave PAW DFT in our DFT code, at 570 eV with a Fermi–Dirac smearing of 0.1 eV. In a small cell of 80 sites, r²SCAN relaxed each defect from one or more shaken starts with no symmetry, and the lowest end was searched for lower electronic and magnetic states in each functional but LAK, which is run without spin, and only where r²SCAN finds no moment. A moment that gains under 0.01 eV is dropped. That form, and up to two within 0.2 eV of it, were then relaxed with their symmetry held in a large cell of 240 sites at the crystal's own lattice, which chose between them. The resistivity is that of a lone defect in the infinite metal, to all orders in the large cell's self-consistent potential (on 3×3×3 k-points), and is averaged over its equivalent sites and orientations. One at.% is one defect for each 100 of the crystal's atoms. PBEsol, RPBE and LAK take the same structure, scaled to their own volume of the crystal. It's the cold, dilute limit, with no phonons, clusters or Kondo effect, and with no spin–orbit coupling unless that is named.", "our tests": "In our r²SCAN tests on about ten symmetric defects in six good metals, a denser mesh or a smearing of 0.04 eV changed the resistivity by at most 2%, and a cell of half the size by at most 4% (or 5% for one very weak scatterer). On 28 impurities' places, about twice as many fresh starts of the same kinds found nothing lower by more than about 0.01 eV, but other kinds of start often did. The functionals' spread is no bound on the error. Where H, B, C, N, O, F, P, S, Cl or Ar stands for a host atom, it was also searched from farther off that site. That found a lower form or pair at about one site in five, as their records say. Other guests had that search only in a few roomy hosts. About 600 of the searched sites also had a wider search in VASP, which led to a still lower form or pair at about 4% of them, so some of the rest probably have one too.", "lab check": "This method passed its lab check on elemental metals. The main method differed from the measured residual resistivities of 67 solutes and vacancies, in 12 elemental metals, by 30% on average, where our limit for passing is 35%. The 6 vacancies were off by a factor of 1.6 on average (5 too high), and the 12 solutes in cobalt by a factor of 1.6 on average (11 too low). The worst was a magnetic solute, too low by a factor of 4.9 in r²SCAN, but within a quarter in three other functionals. The main method differed from 6 less certain values, among them Ru's only two, by a factor of 2.3 on average. We found no measurement for Rh, Ir or a compound.", "host": {"formula": "CuAl", "structure": "space group C2/m", "space group": "C2/m (12)", "a, b and c in r²SCAN, Å": [11.977, 4.065, 6.856], "α, β and γ, degrees": [90.0, 124.9, 90.0]}, "defects": [{"defect": "Si on the Al site 2d", "the added resistivity in the dilute limit, in µΩ·cm per at.%, as a mean over directions": {"r²SCAN": 2.07, "PBEsol": 1.97, "RPBE": 2.17, "LAK": 2.08}, "the methods' range, as % of their mean": 10, "that resistivity along each axis, in r²SCAN": {"a": 2.71, "b": 1.38, "c": 2.25}, "that resistivity from the small cell, in r²SCAN": {"relaxed": 2.04, "with the host's atoms left on their sites": 2.0}, "the relaxed defect, in r²SCAN": {"nearest atoms' distances from it, Å (and those of their sites in the perfect crystal)": ["2 Cu at 2.33 (2.38)", "4 Cu at 2.53 (2.55)", "4 Al at 2.87 (2.87)", "2 Al at 2.87 (2.88)"], "largest move of a host atom, Å": 0.06, "swelling of the crystal at a fixed number of sites, Å³, from the stress": -2.3, "Bader charge, e": -0.48}, "search": {"starts": 1}}, {"defect": "Si on the Al site 4i (number 1)", "the added resistivity in the dilute limit, in µΩ·cm per at.%, as a mean over directions": {"r²SCAN": 2.01, "PBEsol": 1.96, "RPBE": 2.44, "LAK": 2.06}, "the methods' range, as % of their mean": 23, "that resistivity along each axis, in r²SCAN": {"a": 2.67, "b": 1.48, "c": 1.77}, "that resistivity from the small cell, in r²SCAN": {"relaxed": 2.02, "with the host's atoms left on their sites": 2.08}, "the relaxed defect, in r²SCAN": {"nearest atoms' distances from it, Å (and those of their sites in the perfect crystal)": ["1 Cu at 2.38 (2.47)", "1 Cu at 2.43 (2.44)", "2 Cu at 2.57 (2.60)", "1 Cu at 2.57 (2.62)", "1 Cu at 2.60 (2.65)", "4 Al at 2.86 (2.86)"], "largest move of a host atom, Å": 0.09, "distance from the site's middle, Å": 0.06, "swelling of the crystal at a fixed number of sites, Å³, from the stress": -1.7, "Bader charge, e": -0.27}, "search": {"starts": 1}}, {"defect": "Si on the Al site 4i (number 2)", "the added resistivity in the dilute limit, in µΩ·cm per at.%, as a mean over directions": {"r²SCAN": 1.56, "PBEsol": 1.5, "RPBE": 1.71, "LAK": 1.61}, "the methods' range, as % of their mean": 13, "that resistivity along each axis, in r²SCAN": {"a": 1.71, "b": 1.49, "c": 1.27}, "that resistivity from the small cell, in r²SCAN": {"relaxed": 1.59, "with the host's atoms left on their sites": 1.59}, "the relaxed defect, in r²SCAN": {"nearest atoms' distances from it, Å (and those of their sites in the perfect crystal)": ["2 Cu at 2.46 (2.51)", "2 Cu at 2.47 (2.50)", "2 Cu at 2.49 (2.54)", "1 Cu at 2.62 (2.65)", "1 Cu at 2.72 (2.71)", "1 Al at 2.83 (2.84)", "1 Al at 2.96 (2.93)"], "largest move of a host atom, Å": 0.06, "swelling of the crystal at a fixed number of sites, Å³, from the stress": -1.9, "Bader charge, e": -0.09}, "search": {"starts": 1}}, {"defect": "Si on the Cu site 2a", "the added resistivity in the dilute limit, in µΩ·cm per at.%, as a mean over directions": {"r²SCAN": 7.09, "PBEsol": 6.87, "RPBE": 7.02, "LAK": 7.44}, "the methods' range, as % of their mean": 8, "that resistivity along each axis, in r²SCAN": {"a": 8.24, "b": 5.8, "c": 6.1}, "that resistivity from the small cell, in r²SCAN": {"relaxed": 7.57, "with the host's atoms left on their sites": 8.87}, "the relaxed defect, in r²SCAN": {"nearest atoms' distances from it, Å (and those of their sites in the perfect crystal)": ["2 Cu at 2.48 (2.54)", "2 Cu at 2.49 (2.54)", "4 Al at 2.58 (2.50)", "2 Al at 2.73 (2.60)"], "largest move of a host atom, Å": 0.14, "swelling of the crystal at a fixed number of sites, Å³, from the stress": 3.9, "Bader charge, e": -1.54}, "search": {"starts": 1}}, {"defect": "Si on the Cu site 4i (number 1)", "the added resistivity in the dilute limit, in µΩ·cm per at.%, as a mean over directions": {"r²SCAN": 7.36, "PBEsol": 7.15, "RPBE": 7.76, "LAK": 7.53}, "the methods' range, as % of their mean": 8, "that resistivity along each axis, in r²SCAN": {"a": 9.78, "b": 5.92, "c": 6.36}, "that resistivity from the small cell, in r²SCAN": {"relaxed": 7.79, "with the host's atoms left on their sites": 10.4}, "the relaxed defect, in r²SCAN": {"nearest atoms' distances from it, Å (and those of their sites in the perfect crystal)": ["1 Cu at 2.42 (2.48)", "1 Al at 2.49 (2.40)", "1 Al at 2.49 (2.44)", "2 Cu at 2.57 (2.65)", "1 Cu at 2.59 (2.61)", "2 Al at 2.63 (2.50)", "2 Al at 2.76 (2.65)", "1 Al at 2.92 (2.79)"], "largest move of a host atom, Å": 0.14, "distance from the site's middle, Å": 0.06, "swelling of the crystal at a fixed number of sites, Å³, from the stress": 4.1, "Bader charge, e": -1.81}, "search": {"starts": 1}}, {"defect": "Si on the Cu site 4i (number 2)", "the added resistivity in the dilute limit, in µΩ·cm per at.%, as a mean over directions": {"r²SCAN": 7.38, "PBEsol": 7.24, "RPBE": 7.84, "LAK": 7.49}, "the methods' range, as % of their mean": 8, "that resistivity along each axis, in r²SCAN": {"a": 9.14, "b": 5.7, "c": 6.23}, "that resistivity from the small cell, in r²SCAN": {"relaxed": 7.67, "with the host's atoms left on their sites": 9.67}, "the relaxed defect, in r²SCAN": {"nearest atoms' distances from it, Å (and those of their sites in the perfect crystal)": ["1 Cu at 2.44 (2.48)", "1 Cu at 2.52 (2.53)", "2 Cu at 2.56 (2.63)", "2 Al at 2.61 (2.47)", "1 Al at 2.64 (2.58)", "2 Al at 2.65 (2.62)", "1 Al at 2.70 (2.65)", "1 Al at 2.75 (2.62)"], "largest move of a host atom, Å": 0.15, "distance from the site's middle, Å": 0.11, "swelling of the crystal at a fixed number of sites, Å³, from the stress": 3.7, "Bader charge, e": -1.56}, "search": {"starts": 1}}], "where it sits": {"about": "Each place's energy over the lowest one's, in eV, with any host atom that it replaces returned to the crystal. Vibrations are left out, and this doesn't say how much dissolves. The energies depend on the host's chemical potentials, and are given at the two outer bounds, where one of its own point defects costs nothing. A compound that forms a second phase first can stop an eV or more short of either. A functional is left out if those defects lack it, or if in it they would form by themselves. A place that is lowest at both bounds is lowest at any composition, and otherwise these don't settle it.", "at the bound that is rich in Cu": {"on the Al site 2d": {"r²SCAN": 0.0, "PBEsol": 0.0, "RPBE": 0.0}, "on the Al site 4i (number 1)": {"r²SCAN": 0.11, "PBEsol": 0.13, "RPBE": 0.1}, "on the Al site 4i (number 2)": {"r²SCAN": 0.12, "PBEsol": 0.14, "RPBE": 0.12}, "on the Cu site 2a": {"r²SCAN": 0.73, "PBEsol": 0.78, "RPBE": 0.63}, "on the Cu site 4i (number 1)": {"r²SCAN": 0.98, "PBEsol": 0.95, "RPBE": 0.79}, "on the Cu site 4i (number 2)": {"r²SCAN": 1.0, "PBEsol": 0.94, "RPBE": 0.8}}, "at the bound that is rich in Al": {"on the Al site 2d": {"r²SCAN": 0.18, "PBEsol": 0.15, "RPBE": 0.16}, "on the Al site 4i (number 1)": {"r²SCAN": 0.29, "PBEsol": 0.29, "RPBE": 0.27}, "on the Al site 4i (number 2)": {"r²SCAN": 0.29, "PBEsol": 0.29, "RPBE": 0.29}, "on the Cu site 2a": {"r²SCAN": 0.0, "PBEsol": 0.0, "RPBE": 0.0}, "on the Cu site 4i (number 1)": {"r²SCAN": 0.25, "PBEsol": 0.18, "RPBE": 0.16}, "on the Cu site 4i (number 2)": {"r²SCAN": 0.27, "PBEsol": 0.16, "RPBE": 0.16}}, "halfway between those": {"on the Al site 2d": {"r²SCAN": 0.0, "PBEsol": 0.0, "RPBE": 0.0}, "on the Al site 4i (number 1)": {"r²SCAN": 0.11, "PBEsol": 0.13, "RPBE": 0.1}, "on the Al site 4i (number 2)": {"r²SCAN": 0.12, "PBEsol": 0.14, "RPBE": 0.12}, "on the Cu site 2a": {"r²SCAN": 0.28, "PBEsol": 0.31, "RPBE": 0.24}, "on the Cu site 4i (number 1)": {"r²SCAN": 0.53, "PBEsol": 0.49, "RPBE": 0.4}, "on the Cu site 4i (number 2)": {"r²SCAN": 0.55, "PBEsol": 0.47, "RPBE": 0.4}}}, "series": ["The resistivity of Si in place of an atom in conductors for wiring", "The resistivity of foreign atoms on the Al site 2d of CuAl", "The resistivity of foreign atoms on the Al site 4i (number 1) of CuAl", "The resistivity of foreign atoms on the Al site 4i (number 2) of CuAl", "The resistivity of foreign atoms on the Cu site 2a of CuAl", "The resistivity of foreign atoms on the Cu site 4i (number 1) of CuAl", "The resistivity of foreign atoms on the Cu site 4i (number 2) of CuAl"], "structures, in r²SCAN": {"crystal": {"primitive vectors, Å": [[0.0, -4.0646, 0.0], [-5.9887, 2.0323, 0.0005], [-2.067, 2.0323, -5.6235]], "atoms, Å": ["Al -4.0278 0 -2.8115", "Al -2.0112 -2.0323 -3.0278", "Al -6.0445 2.0323 -2.5952", "Al -1.4504 -2.0323 -0.0246", "Al -6.6052 2.0323 -5.5984", "Cu 0 0 0", "Cu -5.9096 0 -4.2724", "Cu -2.146 0 -1.3506", "Cu -3.792 -2.0323 -1.2823", "Cu -4.2636 2.0323 -4.3407"], "supercell, in primitive vectors": [[4, 1, 1], [-2, 1, 1], [-1, -3, 1]]}, "Si on the Al site 2d": {"place in the crystal, Å": [-4.028, 0.0, -2.811], "nearest atoms, from there": ["Si 0 0 0", "Cu -1.861 0 -1.409", "Cu 1.861 0 1.409", "Cu -0.222 -2.019 -1.508", "Cu 0.222 -2.019 1.508", "Cu -0.222 2.019 -1.508", "Cu 0.222 2.019 1.508", "Al -2.018 -2.022 0.231", "Al 2.018 -2.022 -0.231", "Al -2.018 2.022 0.231", "Al 2.018 2.022 -0.231", "Al 0.546 0 -2.817", "Al -0.546 0 2.817", "Al -3.984 0 -0.21", "Al 3.984 0 0.21", "Cu -1.97 2.037 2.816", "Cu -1.97 -2.037 2.816", "Cu 1.97 2.037 -2.816", "Cu 1.97 -2.037 -2.816", "Al 0 -4.065 0", "Al 0 4.065 0", "Al -2.568 -2.029 -2.772", "Al 2.568 -2.029 2.772", "Al -2.568 2.029 -2.772", "Al 2.568 2.029 2.772", "Al -3.422 0 2.789", "Al 3.422 0 -2.789"]}, "Si on the Al site 4i (number 1)": {"place in the crystal, Å": [-2.011, -2.032, -3.028], "nearest atoms, from there": ["Si -0.015 0 0.055", "Cu 2.021 0 -1.185", "Cu -1.773 0 1.734", "Cu -0.063 0 -2.549", "Cu -2.21 0 -1.276", "Cu -0.129 -2.007 1.664", "Cu -0.129 2.007 1.664", "Al 1.95 -2.039 0.439", "Al 1.95 2.039 0.439", "Al -2.011 -2.041 0.212", "Al -2.011 2.041 0.212", "Al 0.582 0 3.039", "Al 1.397 -2.039 -2.589", "Al 1.397 2.039 -2.589", "Al -1.518 2.041 -2.639", "Al -1.518 -2.041 -2.639", "Al 3.971 0 0.213", "Al -4.033 0 0.429", "Al 0.001 -4.076 -0.001", "Al 0.001 4.076 -0.001", "Cu 2.011 -2.033 3.023", "Cu 2.011 2.033 3.023", "Cu 2.137 0 -3.859", "Cu 3.716 -2.022 -1.309", "Cu 3.716 2.022 -1.309", "Al -2.526 2.032 3.051", "Al -2.526 -2.032 3.051"]}, "Si on the Al site 4i (number 2)": {"place in the crystal, Å": [-1.45, -2.032, -0.025], "nearest atoms, from there": ["Si -0.028 0 0.042", "Cu 1.432 -1.979 0.029", "Cu 1.432 1.979 0.029", "Cu -0.679 -1.984 -1.319", "Cu -0.679 1.984 -1.319", "Cu -0.741 2.004 1.299", "Cu -0.741 -2.004 1.299", "Cu -2.318 0 -1.232", "Cu -2.396 0 1.379", "Al -0.502 0 2.834", "Al 2.931 0 0.05", "Al -0.555 0 -3.026", "Al 1.4 -2.041 -2.592", "Al 1.4 2.041 -2.592", "Al 1.518 2.047 2.644", "Al 1.518 -2.047 2.644", "Al -3.115 2.037 0.051", "Al -3.115 -2.037 0.051", "Al 0.001 -4.054 -0.003", "Al 0.001 4.054 -0.003", "Al -2.571 -2.024 -2.781", "Al -2.571 2.024 -2.781", "Cu 3.588 2.028 1.376", "Cu 3.588 -2.028 1.376", "Cu 3.634 2.028 -1.261", "Cu 3.634 -2.028 -1.261", "Al 3.409 0 -2.79"]}, "Si on the Cu site 2a": {"place in the crystal, Å": [0.0, 0.0, 0.0], "nearest atoms, from there": ["Si 0 0 0", "Cu -2.074 0 -1.351", "Cu 2.074 0 1.351", "Cu -2.122 0 1.296", "Cu 2.122 0 -1.296", "Al -1.493 -2.105 -0.011", "Al 1.493 2.105 0.011", "Al 1.493 -2.105 0.011", "Al -1.493 2.105 -0.011", "Al 0.069 0 2.731", "Al -0.069 0 -2.731", "Al -1.959 2.033 2.83", "Al -1.959 -2.033 2.83", "Al 1.959 2.033 -2.83", "Al 1.959 -2.033 -2.83", "Cu 0 -4.078 0", "Cu 0 4.078 0", "Al -1.997 -2.059 -3.032", "Al 1.997 2.059 3.032", "Al 1.997 -2.059 3.032", "Al -1.997 2.059 -3.032", "Cu -3.774 -2.024 -1.289", "Cu 3.774 2.024 1.289", "Cu 3.774 -2.024 1.289", "Cu -3.774 2.024 -1.289", "Al -4.525 0 0.028", "Al 4.525 0 -0.028"]}, "Si on the Cu site 4i (number 1)": {"place in the crystal, Å": [-5.91, 0.0, -4.272], "nearest atoms, from there": ["Si -0.05 0 -0.024", "Al 1.943 0 1.472", "Cu -2.107 0 -1.304", "Al -2.139 0 1.334", "Cu 1.587 -1.978 -0.091", "Cu 1.587 1.978 -0.091", "Cu 0.074 0 -2.611", "Al -0.731 -2.106 -1.444", "Al -0.731 2.106 -1.444", "Al -0.133 -2.117 1.739", "Al -0.133 2.117 1.739", "Al 2.486 0 -1.463", "Cu 1.7 2.037 -2.715", "Cu 1.7 -2.037 -2.715", "Cu -0.008 -4.045 -0.004", "Cu -0.008 4.045 -0.004", "Cu 2.108 -2.026 2.984", "Cu 2.108 2.026 2.984", "Cu -2.231 2.026 2.927", "Cu -2.231 -2.026 2.927", "Cu -4.324 0 -0.06", "Al -3.599 2.038 -1.365", "Al -3.599 -2.038 -1.365", "Al -2.184 0 -3.942", "Al 1.366 0 4.305", "Al -1.535 0 4.275"]}, "Si on the Cu site 4i (number 2)": {"place in the crystal, Å": [-3.792, -2.032, -1.282], "nearest atoms, from there": ["Si -0.012 0 0.107", "Cu -2.166 0 1.262", "Cu 1.615 -1.967 -0.059", "Cu 1.615 1.967 -0.059", "Al 1.777 0 -1.836", "Al -0.222 -2.037 -1.57", "Al -0.222 2.037 -1.57", "Cu -0.051 0 2.622", "Al -2.261 0 -1.381", "Al -0.793 2.109 1.423", "Al -0.793 -2.109 1.423", "Al 2.435 0 1.369", "Cu -0.467 0 -3.13", "Cu 1.595 2.042 2.589", "Cu 1.595 -2.042 2.589", "Cu -0.004 -4.035 0.003", "Cu -0.004 4.035 0.003", "Cu -2.117 -2.023 -2.988", "Cu -2.117 2.023 -2.988", "Cu -4.314 0 -0.075", "Al -3.653 2.038 1.262", "Al -3.653 -2.038 1.262", "Al 3.725 -2.024 -1.317", "Al 3.725 2.024 -1.317", "Al -2.144 0 3.896", "Cu 3.786 -2.04 1.275", "Cu 3.786 2.04 1.275"]}}, "run_times": ["r²SCAN relaxation of the perfect crystal in our DFT code (10 atoms): 43 s on 8 vCPUs (AMD EPYC).", "r²SCAN relaxations from several starts, without symmetry, in our DFT code, 6 runs (80 atoms): 363 to 942 s each on 16 vCPUs (AMD EPYC, Intel Xeon, Intel Xeon 6975P-C, Intel Xeon Platinum 8488C).", "r²SCAN search for lower electronic states in our DFT code, 6 runs (80 atoms): 335 to 1,005 s each on 16 vCPUs (AMD EPYC, Intel Xeon, Intel Xeon 6975P-C, Intel Xeon Platinum 8488C).", "PBEsol stresses of the perfect crystal, for its volume, in our DFT code (10 atoms): 108 s on 8 vCPUs (AMD EPYC).", "PBEsol search for lower electronic states in our DFT code, 6 runs (80 atoms): 245 to 1,021 s each on 16 vCPUs (AMD EPYC, AMD EPYC 9755, Intel Xeon, Intel Xeon 6975P-C).", "RPBE stresses of the perfect crystal, for its volume, in our DFT code (10 atoms): 80 s on 8 vCPUs (AMD EPYC).", "RPBE search for lower electronic states in our DFT code, 6 runs (80 atoms): 199 to 693 s each on 16 vCPUs (AMD EPYC, AMD EPYC 9R45, Intel Xeon, Intel Xeon 6975P-C, Intel Xeon Platinum 8488C).", "r²SCAN relaxation in our DFT code, 2 runs (240 atoms): 313 to 314 s each on 16 vCPUs (Intel Xeon).", "r²SCAN residual resistivity in our DFT code, 18 runs (80 to 240 atoms): 153 to 2,411 s each on 16 vCPUs (AMD EPYC, AMD EPYC 9R45, Intel Xeon, Intel Xeon 6975P-C).", "PBEsol residual resistivity in our DFT code, 6 runs (240 atoms): 1,003 to 2,239 s each on 16 vCPUs (AMD EPYC 9755, Intel Xeon, Intel Xeon 6975P-C).", "RPBE residual resistivity in our DFT code, 6 runs (240 atoms): 448 to 1,081 s each on 16 vCPUs (AMD EPYC, AMD EPYC 9755, AMD EPYC 9R45, Intel Xeon, Intel Xeon 6975P-C).", "LAK stresses of the perfect crystal, for its volume, in our DFT code (10 atoms): 170 s on 8 vCPUs (AMD EPYC).", "LAK residual resistivity in our DFT code, 2 runs (240 atoms): 1,054 to 1,457 s each on 16 vCPUs (Intel Xeon, Intel Xeon 6975P-C).", "r²SCAN single point on the perfect supercell in our DFT code, 2 runs (80 to 240 atoms): 45 to 86 s each on 16 vCPUs (AMD EPYC).", "PBEsol single point on the perfect supercell in our DFT code (240 atoms): 87 s on 16 vCPUs (AMD EPYC).", "RPBE single point on the perfect supercell in our DFT code (240 atoms): 68 s on 16 vCPUs (AMD EPYC).", "r²SCAN stresses of the perfect crystal, for its volume, in our DFT code (10 atoms): 105 s on 8 vCPUs (AMD EPYC).", "r²SCAN relaxation in our DFT code, in which at least one calculation stopped for want of memory, 4 runs: 194 to 687 s each on 16 vCPUs (AMD EPYC, AMD EPYC 9R45, Intel Xeon, Intel Xeon 6975P-C).", "r²SCAN relaxation in our DFT code, 4 runs (240 atoms): 20 to 28 s each on one H100.", "LAK residual resistivity in our DFT code, in which at least one calculation stopped for want of memory, 4 runs: 211 to 479 s each on 16 vCPUs (AMD EPYC, AMD EPYC 9R45, Intel Xeon).", "LAK residual resistivity in our DFT code, 4 runs (240 atoms): 40 to 67 s each on one H100."]}